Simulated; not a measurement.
{"formula": "BS", "space_group": "R-3m", "property": "point defect", "of": {"defect": "F on S's site"}, "method": {"name": "DD-RSH-CAM supercell at one k-point, with the atoms held where r²SCAN+rVV10 left them after a search in PBEsol, and corrected for its size", "program": "VASP 6.6.1, with our DFT code for the band gap and the permittivities, and pydefect 0.10.1 for the correction", "known_error": "Seventeen donors' levels were 0.19 eV from measured ones on average, but the six deeper than 0.1 eV were 0.4 off and the worst 1.7."}, "notes": ["Charges from +1 to −1 were calculated, in a supercell of 64 atoms whose images lie 9.8 Å apart. There, at one mean-value k-point, away from Γ, VASP relaxed nine defect structures with PBEsol, and then, with r²SCAN+rVV10, the best at each charge that the defect held. A relaxation stops, often at its first step in the second functional, once it is predicted to gain under 4 meV more in the first or 8 meV in the second, and that gain is counted. One that runs out of steps may have up to 50 meV left. The size correction (after Kumagai and Oba) uses a static permittivity of 4.0 to 7.6 by axis.", "Only the nearest neighbours are listed, so longer bonds may be left out.", "The remaining notes are on the crystal's structure and ground state.", "The gap in r²SCAN+rVV10 is typically 20 to 30% too narrow, by our tests."], "caution": "Some of these results are doubtful; see the notes after them.", "values": {"host_band_gap_eV": 3.33, "stable_charges": [1, 0, -1], "transition_levels": [{"charges": "+1/0", "above_valence_band_eV": 1.34, "below_conduction_band_eV": 1.99}, {"charges": "0/-1", "above_valence_band_eV": 2.3, "below_conduction_band_eV": 1.03}]}, "structure": {"cell": {"a": 3.05, "c": 20.446}, "sites": [["B", "6c", 0, 0, 0.0415], ["S", "6c", 0, 0, 0.251]], "relaxed_in": "r²SCAN+rVV10", "starting_structure": "a calculated one from the Open Quantum Materials Database"}, "ground_state": {"method": "r²SCAN+rVV10", "program": "our DFT code", "energy_above_hull_meV_per_atom": 0, "magnetic_order": "none"}, "notes_on_the_results": {"notes": ["VASP then ran DD-RSH-CAM on three of the defect's structures and on the perfect cell, with the atoms held. Those are the states that were stable in r²SCAN or might become so, and the hybrid hasn't tested any other charge. The valence-band top is the perfect cell's highest level, moved by r²SCAN's step from its k-point to the true top, and the gap of 3.3 eV is DD-RSH-CAM's by our DFT code. DD-RSH-CAM's share of exact exchange falls from 100% at short range to 17% at long range, which is the inverse of the crystal's electronic permittivity, and is half way between at 0.3 Å.", "As the Fermi level rises through the gap, the defect's charge goes from +1 to 0, then −1. (+1/0) lies 1.34 eV above the valence-band top and 1.99 eV below the conduction-band bottom. (0/−1) lies 2.30 eV above the valence-band top and 1.03 eV below the conduction-band bottom.", "Counting from the valence-band top, the study from r²SCAN+rVV10's energies, in HSE06's gap of 3.0 eV, has (+1/0) at 1.00 eV; (0/−1) at 2.05 eV. That puts (+1/0) 1.95 eV and (0/−1) 0.90 eV below HSE06's conduction-band bottom.", "At a charge of +1, it has 1 B at 1.46 Å, where S had 3 B at 1.95 Å (of which 2 B are now 2.38 Å away), and lies 0.5 Å off the site. At a charge of 0, with one unpaired electron and 60% of the atoms' spin on two B, it has 1 B at 1.44 Å, where S had 3 B at 1.95 Å (of which 2 B are now 2.44 Å away), and lies 0.5 Å off the site. At a charge of −1, it has 1 B at 1.41 Å, where S had 3 B at 1.95 Å (of which 2 B are now 2.60 Å away), and lies 0.8 Å off the site.", "At a charge of 0, DD-RSH-CAM leaves a force of 1.1 eV/Å, net of any in the perfect cell, on an atom, so that state might gain up to some tenths of an eV by relaxing."]}, "run_times": {"this_property": ["Our DFT code, r²SCAN DFPT permittivity and Born charges with their ground state (4 atoms, 200 k-points, further k-points of its own for the field's response): 9 s on 4 vCPUs (Intel Xeon 6975P-C).", "Our DFT code, RPA@r²SCAN dielectric matrix at one q-point with its ground state (4 atoms, 16 k-points, 493 empty bands, 150 eV screening cutoff): 3 s on 4 vCPUs (AMD EPYC).", "Our DFT code, DD-RSH-CAM single point (4 atoms, 200 k-points): 7 s on 16 vCPUs (AMD EPYC).", "Our DFT code, DD-RSH-CAM's screened stand-in single point with band energies (4 atoms, 200 k-points, bands at 3 k-points): 14 s on 16 vCPUs (AMD EPYC).", "Our DFT code, r²SCAN single point, 2 runs (4 atoms): 2 s (200 k-points) and 3 s (722 k-points) on 4 vCPUs (Intel Xeon 6975P-C).", "Our DFT code, r²SCAN single point with band energies, 3 runs (4 atoms): from 5 s (200 k-points, bands at 34 k-points) to 12 s (200 k-points, bands at 105 k-points) on 4 vCPUs, summing to 22 s.", "Our DFT code, HSE06 single point with band energies (4 atoms, 200 k-points, bands at 3 k-points): 14 s on 16 vCPUs (AMD EPYC).", "Our DFT code, r²SCAN DFPT Γ-point phonons, permittivity and Born charges with their ground state (4 atoms, 200 k-points, further k-points of its own for the field's response): 16 s on 4 vCPUs (AMD EPYC).", "pydefect, finite-size charge corrections, 9 runs: 2 to 3 s each on 4 vCPUs (AMD EPYC), summing to 23 s.", "Its runs, timed or not, include those on the perfect crystal, and the semilocal search for the defect's structures."]}}